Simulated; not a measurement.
{"property": "formation energy and charge levels of a defect in a 2D semiconductor or insulator", "host": "monolayer WSe₂ (2H)", "formula": "WSe2", "defect": "Nb on a site of W", "symbol": "Nb_W", "series": ["Atoms on a site of W, in monolayer WSe₂, with what is put in changing", "Monolayers with Nb on the site of a cation, with the host changing", "Nb_W in monolayer WSe₂, with the biaxial strain changing"], "method": "Plane-wave PAW DFT in our DFT code, on a free-standing monolayer that repeats only in its plane, with no symmetry and no vibrations. r²SCAN+rVV10 made 55 rough relaxations in a cell of 48 sites at one k-point, from different sites, remade bonds, random moves and net spins, and from the lowest neutral shapes among 120 relaxations in the learned potential PET-MAD and in another. r²SCAN+rVV10 relaxed the lowest few at each charge in the main cell of 108 sites at Γ, and HSE06, which has no dispersion here, relaxed the lowest few of those, and each charge's shape at the next. r²SCAN+rVV10 also tried HSE06's lowest. rev-vdW-DF2 relaxed only r²SCAN+rVV10's lowest, or failing that HSE06's. Each of these three functionals has its own lattice, which is held. Forces were brought under 0.025 eV/Å. The charges from −2 to +2 were tried. The screened hybrid is a single point on HSE06's structure. It is r²SCAN with a share of exact exchange that follows the sheet's calculated screening, from 6% at short range to 100% at long range. Spin–orbit coupling is only in the values that name it, which are single points with any moment along the normal. Each listed charge's lowest state in the main cell was tested by our DFT code's search for lower electronic states. A charged cell is corrected to a lone defect by our own form of the dielectric-slab correction (after Komsa and others, Phys. Rev. X 4, 031044), with r²SCAN+rVV10's static polarisabilities and the far atoms' potentials. The large cell has 243 sites.", "lab_check_and_known_error": "This kind missed its lab check for levels, sites and ionisation energies, and passed it for the type of doping. The levels were measured by tunnelling in Mo and W dichalcogenides on substrates, while these sheets are free, and are themselves uncertain by 0.1 to 0.35 eV. With spin–orbit shifts added, HSE06's one-electron levels missed 21 measured depths by 0.30 eV on average (14% of the gap, against a mark of 10%), mostly by being shallower, and ordered 87% of clearly different pairs rightly. Its charge transition levels missed 12 by 0.29 eV (15%), the screened hybrid's by 0.27 (14%), and both ordered only 55% rightly. HSE06 had the measured type of doping in 24 of 26 cases, and the site, shape or spin in 10 of 14, some of them measured on thicker crystals, and two hosts' ionisation energies missed by 3% on average. Before doubtful measurements were set aside those were 25 of 29, 10 of 15 and, for three hosts, 6%. No formation energy was checked against a measurement. In r²SCAN+rVV10, and mostly in Mo and W dichalcogenides, a cell about twice as large moved formation energies and levels by 0.02 eV on average (under 1% of the mean energy or gap), though a shallow carrier's can move by 0.2. In that functional VASP repeated 49 formation energies to 0.02 eV on average (0.7% of their mean size), and 99 levels to under 0.01 eV (0.3% of the gap). In 59 cases from across this kind, a search with three times the starts found an HSE06 state that was over 0.1 eV lower (4% of a typical gap) at 10 of 195 charges, by up to 0.85 eV, though at none in a Mo or W dichalcogenide.", "definitions": "A defect counts as named while its guests stay near their sites and no other atom leaves its own by most of a bond. Other defects of the same atoms, such as swaps, weren't searched in full. Charge transition levels are thermodynamic, between the lowest shapes and spins found at each charge, and include the weakly screened energy of charging a sheet in vacuum. Of the band gaps, only the screened hybrid's and G₀W₀'s have that energy too, so a level just beyond another method's edge (a negative depth) can be inside a free sheet's gap. The screened hybrid's depths can be a few tenths of an eV too large, as its gap is mostly wider than G₀W₀'s and lacks spin–orbit coupling. A substrate or a dielectric would narrow the gap, and make donors and acceptors shallower. A carrier spreads over the cell if its mean weight on the outer half of the atoms is over 60% of that on all. A charge that is only such a carrier isn't counted, and a method that doesn't hold a charge has no value for its levels. A defect that is positive at mid-gap acts as a donor, and one that is negative as an acceptor, while a neutral one may still be a deep trap. There two charges are given where a level lies within 0.1 eV, and a neutral defect's spread carrier counts as given up. The screening length is 2π times the in-plane polarisability. One-electron levels are Kohn–Sham eigenvalues above that method's valence band, aligned by the far atoms with no charge correction. They're among the ten bands on either side of the last filled one, less those that spread over the cell. Without spin or spin–orbit coupling each holds two electrons. HSE06's solid reservoirs have r²SCAN+rVV10's cells, which are scaled to its own minimum unless they hold layers, chains or molecules. In a limit that is rich in one of the host's elements, the monolayer sets the other's, and no further compound is considered. A method in which the monolayer is unstable against its elements has no such limits. Heights count from the bent sheet, and nearest atoms are in Å from the defect's middle, with z along the normal. Moments are Hirshfeld's. A small v is a vacancy.", "notes": ["At the charge +2, HSE06 didn't hold a further hole at the defect.", "At the charge -2, r²SCAN+rVV10 didn't hold a further electron at the defect."], "host_values": {"lattice_constants_Å": {"HSE06": [3.287], "r²SCAN+rVV10": [3.299], "rev-vdW-DF2": [3.304]}, "bonds_in_HSE06_Å": {"W–Se": [2.52]}, "band_gap_eV": {"HSE06": 2.08, "screened hybrid": 2.58, "r²SCAN+rVV10": 1.7, "rev-vdW-DF2": 1.6, "r²SCAN+rVV10 with spin–orbit coupling": 1.41, "G₀W₀ from r²SCAN, on HSE06's structure": 2.35}, "valence_band_from_the_vacuum_eV": {"HSE06": -5.47, "screened hybrid": -5.77, "r²SCAN+rVV10": -5.34, "rev-vdW-DF2": -5.31, "r²SCAN+rVV10 with spin–orbit coupling": -5.09}, "static_screening_length_in_r²SCAN+rVV10_Å": 44.1, "formation_energy_eV_per_formula_unit": {"HSE06": -1.94, "r²SCAN+rVV10": -1.62, "rev-vdW-DF2": -1.48}}, "formation_energy_when_neutral_eV": {"caution": "Some of these results are doubtful; see the notes after them.", "from bcc Nb and bcc W": {"HSE06": -0.88, "r²SCAN+rVV10": -0.96, "rev-vdW-DF2": -0.81, "r²SCAN+rVV10 in the large cell": -0.91}, "on the two limits": "They are lower bounds, since a guest's own compounds with the host's elements may form first, which can raise them by several eV.", "W-rich, with Nb from bcc Nb": {"HSE06": -0.88, "r²SCAN+rVV10": -0.96, "rev-vdW-DF2": -0.81}, "Se-rich, with Nb from bcc Nb": {"HSE06": -2.82, "r²SCAN+rVV10": -2.59, "rev-vdW-DF2": -2.29}, "notes_on_the_results": {"caution": ["The defect overlaps its images, so this value depends on the cell's size. In r²SCAN+rVV10 it moves by +0.15 eV from Γ to the zone's boundary. In r²SCAN+rVV10 and rev-vdW-DF2 a carrier spreads over the cell, unlike in HSE06."]}}, "charge_with_the_Fermi_level_at_mid_gap": {"HSE06": "-1", "screened hybrid": "-1", "r²SCAN+rVV10": "-1", "rev-vdW-DF2": "-1"}, "charges_stable_within_the_gap": {"HSE06": [0, -1], "screened hybrid": [0, -1]}, "charge_transition_levels": [{"transition": "(+1/0)", "caution": "Some of these results are doubtful; see the notes after them.", "from_the_vacuum_eV": {"HSE06": -5.69}, "above_the_valence_band_eV": {"HSE06": -0.22}, "below_the_conduction_band_eV": {"HSE06": 2.29}, "notes_on_the_results": {"caution": ["The defect overlaps its images, so this value depends on the cell's size."]}}, {"transition": "(0/-1)", "caution": "Some of these results are doubtful; see the notes after them.", "from_the_vacuum_eV": {"HSE06": -4.97, "screened hybrid": -4.96, "r²SCAN+rVV10": -4.9, "rev-vdW-DF2": -4.88, "r²SCAN+rVV10 with spin–orbit coupling": -4.69, "r²SCAN+rVV10 in the large cell": -4.96}, "above_the_valence_band_eV": {"HSE06": 0.51, "screened hybrid": 0.81, "r²SCAN+rVV10": 0.45, "rev-vdW-DF2": 0.43, "r²SCAN+rVV10 with spin–orbit coupling": 0.4, "r²SCAN+rVV10 in the large cell": 0.39}, "below_the_conduction_band_eV": {"HSE06": 1.57, "screened hybrid": 1.77, "r²SCAN+rVV10": 1.26, "rev-vdW-DF2": 1.17, "r²SCAN+rVV10 with spin–orbit coupling": 1.01, "r²SCAN+rVV10 in the large cell": 1.31}, "notes_on_the_results": {"caution": ["The defect overlaps its images, so this value depends on the cell's size. In r²SCAN+rVV10 it moves by -0.15 eV from Γ to the zone's boundary. In r²SCAN+rVV10, rev-vdW-DF2 and r²SCAN+rVV10 with spin–orbit coupling a carrier spreads over the cell, unlike in HSE06."]}}], "agreement_of_the_methods": "HSE06, r²SCAN+rVV10 and rev-vdW-DF2 agree on the sign of the formation energy from the elements, and span 0.15 eV, or 16% of the largest. HSE06, screened hybrid, r²SCAN+rVV10 and rev-vdW-DF2 agree on its charge at mid-gap. From the vacuum, the 4 functionals' (0/-1) levels span 0.09 eV, or 4% of HSE06's gap.", "states": [{"charge": 1, "method": "HSE06", "net_spin_μB": 0, "structure": "One Nb lies on a site of W, with 6 Se at 2.55 (×2) and 2.57 (×4) Å and 6 W at 3.25 (×2), 3.30 (×2) and 3.37 (×2) Å.", "Bader_charges_e": ["Nb +1.50"], "one_electron_levels_in_the_gap_eV": {"HSE06": ["0.21: empty, 66% on W, 29% on Se, 5% on Nb"]}, "charge_correction_eV": 0.66, "nearest_atoms": ["Nb 0.00 0.00 0.00", "Se -1.65 -0.95 1.69", "Se -1.65 -0.95 -1.69", "Se 0.04 1.95 1.67", "Se 0.04 1.95 -1.67", "Se 1.71 -0.94 1.67", "Se 1.71 -0.94 -1.67", "W -3.26 0.03 0.00", "W -1.60 -2.83 0.00", "W 1.68 -2.84 0.00", "W -1.62 2.88 0.00", "W 3.37 -0.02 0.00", "W 1.67 2.93 0.00"]}, {"charge": 0, "method": "HSE06", "net_spin_μB": 1, "structure": "One Nb lies on a site of W, with 6 Se at 2.55 (×2) and 2.57 (×4) Å and 6 W at 3.27 (×2), 3.30 (×2) and 3.36 (×2) Å.", "largest_moments_μB": ["W 0.14", "W 0.14", "Nb 0.09"], "Bader_charges_e": ["Nb +1.50"], "one_electron_levels_in_the_gap_eV": {"HSE06": ["0.31: down, empty, 63% on W, 29% on Se, 8% on Nb"], "r²SCAN+rVV10 with spin–orbit coupling": []}, "nearest_atoms": ["Nb 0.00 0.00 0.00", "Se 1.65 -0.96 1.69", "Se 1.65 -0.95 -1.69", "Se -0.03 1.95 1.67", "Se -0.03 1.95 -1.67", "Se -1.70 -0.95 1.67", "Se -1.70 -0.95 -1.67", "W 1.62 -2.84 0.00", "W 3.27 0.01 0.00", "W -1.68 -2.85 0.00", "W 1.63 2.88 0.00", "W -3.36 -0.01 0.00", "W -1.67 2.91 0.00"]}, {"charge": -1, "method": "HSE06", "net_spin_μB": 0, "structure": "One Nb lies on a site of W, with 6 Se at 2.56 Å and 6 W at 3.30 Å.", "Bader_charges_e": ["Nb +1.49"], "one_electron_levels_in_the_gap_eV": {"HSE06": [], "r²SCAN+rVV10 with spin–orbit coupling": []}, "charge_correction_eV": 0.75, "nearest_atoms": ["Nb 0.00 0.00 0.00", "Se -1.68 -0.97 1.68", "Se -1.67 -0.97 -1.68", "Se 0.00 1.93 1.68", "Se 0.00 1.93 -1.68", "Se 1.67 -0.97 1.68", "Se 1.68 -0.97 -1.68", "W 1.65 2.86 0.00", "W -1.66 -2.86 0.00", "W -1.65 2.86 0.00", "W 1.66 -2.86 0.00", "W -3.30 -0.01 0.00", "W 3.30 -0.01 0.00"]}], "run_times": ["r²SCAN+rVV10 single point in our DFT code (48 atoms): 18 s on 4 vCPUs (AMD EPYC).", "r²SCAN+rVV10 rough relaxations of the search, up to eight in turn, in our DFT code, 14 runs (48 atoms): 46 to 2,873 s each on 4 vCPUs (AMD EPYC, Intel Xeon).", "relaxations with a learned potential, and not DFT (48 atoms): 10 s on one shared H100.", "relaxations with the learned potential PET-MAD, and not DFT (48 atoms): 116 s on 16 vCPUs (AMD EPYC).", "r²SCAN+rVV10 single point in our DFT code, 4 runs (108 atoms): 35 to 75 s each on 16 vCPUs (AMD EPYC).", "r²SCAN+rVV10 relaxation in our DFT code, 7 runs (108 atoms): 45 to 439 s each on 16 vCPUs (AMD EPYC, Intel Xeon).", "HSE06 single point in our DFT code (108 atoms): 14 s on one H200.", "HSE06 relaxation in our DFT code, 3 runs (108 atoms): 17 to 24 s each on one H200.", "HSE06 relaxation in our DFT code, 2 runs (108 atoms): 30 to 44 s each on one H100.", "HSE06 search for a lower electronic state in our DFT code (108 atoms): 97 s on one H100.", "screened hybrid single point in our DFT code (108 atoms): 24 s on one H100.", "screened hybrid single point with a search for a lower electronic state in our DFT code, 3 runs (108 atoms): 43 to 132 s each on one H100.", "rev-vdW-DF2 single point in our DFT code (108 atoms): 27 s on 16 vCPUs (AMD EPYC).", "rev-vdW-DF2 relaxation with a search for a lower electronic state in our DFT code, 3 runs (108 atoms): 52 to 153 s each on 16 vCPUs (AMD EPYC, Intel Xeon).", "HSE06 search for a lower electronic state in our DFT code, 2 runs (108 atoms): 41 to 51 s each on one H200.", "r²SCAN+rVV10 search for a lower electronic state in our DFT code, 2 runs (108 atoms): 196 to 283 s each on 16 vCPUs (AMD EPYC).", "r²SCAN+rVV10 spin–orbit single point in our DFT code (108 atoms): 14 s on one H100.", "r²SCAN+rVV10 spin–orbit single point with a search for a lower electronic state in our DFT code (108 atoms): 39 s on one H200.", "r²SCAN+rVV10 single point in our DFT code (243 atoms): 13 s on one H200.", "r²SCAN+rVV10 relaxation in our DFT code, 2 runs (243 atoms): 20 to 40 s each on one H200.", "r²SCAN+rVV10 spin–orbit single point with a search for a lower electronic state in our DFT code (108 atoms): 20 s on one H100."]}